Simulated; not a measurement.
{"formula": "Pb3Te2Cl2", "space_group": "C2/m", "property": "electric field gradients and quadrupole couplings", "method": {"name": "r²SCAN+rVV10", "program": "dft", "known_error": "In our tests on 74 crystals, 83 quadrupole couplings of various elements lay typically 10% from the measured ones, and within 25% four times in five, though small ones can be far off."}, "notes": ["The gradients are for atoms at rest. Vzz is the tensor's principal value of largest size. A coupling is the size of eQVzz/h, for the isotope's tabulated quadrupole moment Q (Stone, IAEA, INDC(NDS)-0833, 2021). A site's number counts its element's sites in the structure's order.", "Spin–orbit coupling is left out, which can move the gradients at and beside Pb and Te. In our tests it moved some heavy elements' by next to nothing, and Bi's in Bi₂Se₃ by over half.", "We haven't compared a gradient at Pb1 and Pb2 with measurement, so the known error doesn't cover it.", "The remaining notes are on the crystal's structure and ground state.", "Without spin–orbit coupling, the gap in r²SCAN+rVV10 of a compound of Pb, Bi or Po can be far wider than the real one, as it is in PbTe and Bi₂Te₃.", "With spin–orbit coupling a gap in r²SCAN+rVV10 is usually too narrow, so it needn't be nearer the real one than the gap without."], "values": {"sites": {"Pb1": {"Vzz_1e21_V_per_m2": 25.9, "asymmetry": 0.0}, "Pb2": {"Vzz_1e21_V_per_m2": -10.3, "asymmetry": 0.45}, "Te": {"Vzz_1e21_V_per_m2": -8.97, "asymmetry": 0.08}, "Cl": {"Vzz_1e21_V_per_m2": 3.79, "asymmetry": 0.3, "Vzz_axis": "towards a neighbouring Pb", "isotope": "35Cl", "quadrupole_coupling_size_MHz": 7.49, "highest_NQR_line_MHz": 3.8}}}, "structure": {"cell": {"a": 14.883, "b": 4.523, "c": 7.605, "beta": 106.63}, "sites": [["Pb", "2a", 0, 0, 0], ["Pb", "4i", 0.244, 0, 0.7632], ["Te", "4i", 0.3879, 0, 0.1572], ["Cl", "4i", 0.1448, 0, 0.3456]], "relaxed_in": "r²SCAN+rVV10", "starting_structure": "a calculated one from the Alexandria database"}, "ground_state": {"method": "r²SCAN+rVV10", "program": "dft", "energy_above_hull_meV_per_atom": 78, "magnetic_order": "none"}, "notes_on_the_results": {"notes": ["By Löwdin's projections, Cl's p orbital along the axis of Vzz holds 1.76 electrons, and the two across it 1.85 each on average. These counts move charge from anions to cations, so they compare only between sites with like neighbours, and to about 0.03 electron. In our tests an imbalance of under 0.2 electron followed the gradient poorly."]}, "run_times": {"this_property": ["r²SCAN+rVV10 single point with electric field gradients (7 atoms, 160 k-points): 20 s on 4 vCPUs (Intel Xeon).", "r²SCAN+rVV10 single point (7 atoms, 160 k-points): 26 s on 4 vCPUs (Intel Xeon).", "Together these used 3.1 vCPU-minutes."]}}